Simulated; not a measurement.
{"formula": "Ca4BiS2", "space_group": "Cmcm", "property": "relaxed structure and formation energy", "method": {"name": "r²SCAN+rVV10", "program": "dft", "known_error": "On compounds with a large volume per atom in our tests, it missed measured formation enthalpies by 0.06 eV per atom and volumes by 1.7% on average. Its competing phases and elements may have used any of our builds. Put on one zero, their energies agreed within 0.13 meV per atom in nine of ten, but about one magnetic run in fifty ended in another state."}, "notes": ["A learned potential took the relaxation's first steps, and DFT finished it. No distortion of lower symmetry was looked for, except any that an order of spins or orbitals brings, so the crystal may be unstable against one.", "The values with spin–orbit coupling rest on a further run, with no atom moved and the spins started along c. All the others leave it out.", "The hull is built from a list of measured and predicted phases of these elements, in the same method. Most of those were relaxed by a learned potential and then loosely by DFT, which in a few left the potential's cell as it was.", "Without spin–orbit coupling, which lowers free atoms of Tl, Pb, Bi and Po, the cohesive energy is too high.", "A label such as Ca1 counts that element's sites, in the structure's order.", "The formation energy is relative to fcc Ca, rhombohedral Bi and orthorhombic S₈.", "Our list of phases has no other structure of this formula, so none was compared.", "Its gap is called direct or indirect in the zone of the magnetic cell, which is twice as large as the crystal's primitive cell and folds its bands.", "Without spin–orbit coupling, the gap in r²SCAN+rVV10 of a compound of Pb, Bi or Po can be far wider than the real one, as it is in PbTe and Bi₂Te₃.", "r²SCAN+rVV10 can choose the wrong magnetic order, or give one to a crystal that really has none."], "caution": "Some of these results are doubtful; see the notes after them.", "structure": {"cell": {"a": 4.236, "b": 13.326, "c": 13.654}, "sites": [["Ca", "4a", 0, 0, 0], ["Ca", "4c", 0, 0.4337, 0.25], ["Ca", "8f", 0, 0.2661, 0.6199], ["Bi", "4c", 0, 0.1096, 0.25], ["S", "8f", 0, 0.367, 0.0554]], "relaxed_in": "r²SCAN+rVV10", "before_relaxation": {"source": "a calculated one from the Alexandria database", "space_group": "Cmcm", "cell": {"a": 4.272, "b": 13.419, "c": 13.78}, "sites": [["Ca", "4a", 0, 0, 0], ["Ca", "4c", 0, 0.4336, 0.25], ["Ca", "8f", 0, 0.2659, 0.6188], ["Bi", "4c", 0, 0.1104, 0.25], ["S", "8f", 0, 0.3672, 0.0558]]}}, "values": {"formation_energy_eV_per_atom": -1.744, "energy_above_hull_meV_per_atom": 78, "cohesive_energy_eV_per_atom": 4.25, "band_gap_eV": 0.41, "gap_is_direct": false, "least_direct_gap_eV": 0.61, "density_g_per_cm3": 3.73, "volume_Å3_per_atom": 27.53, "magnetic_order": "antiferromagnetic", "kind_of_order_is_decided_in_this_method": true, "net_moment_μB_per_formula_unit": 0.0, "formation_energy_with_spin_orbit_eV_per_atom": -1.735, "band_gap_with_spin_orbit_eV": 0.32, "dimensions_of_bonding": 3, "is_polar": false, "nearest_neighbours_Å": {"Ca–S": 2.75, "Ca–Bi": 3.16}, "neighbours": {"Ca1": "4 S at 2.86 Å and 2 Bi at 3.71 Å [CaS₄ square, angles 85 to 95°]", "Ca2": "2 S at 2.80 Å (143° apart) and 2 Bi at 3.16 Å [CaS₂Bi₂, with angles of 84, 104 and 143°]", "Ca3": "3 S (1 at 2.75 and 2 at 2.90 Å) and 2 Bi at 3.22 Å [CaS₃, with angles of 92 and 94°]", "Bi": "8 Ca (2 at 3.16, 4 at 3.22 and 2 at 3.71 Å) [1 more Ca at 4.32 Å]", "S": "6 Ca at 2.75 to 2.90 Å [SCa₆ octahedron, angles 85 to 95°]"}, "shortest_distances_of_other_pairs_Å": {"Ca–Ca": 3.55}, "lowest_mixture_of_other_formulas": [{"formula": "CaS", "space_group": "Fm-3m", "share_of_atoms": 0.571, "formation_energy_eV_per_atom": -2.485, "structure_is_from": "the Materials Project"}, {"formula": "Ca2Bi", "space_group": "I4/mmm", "share_of_atoms": 0.429, "formation_energy_eV_per_atom": -0.938, "structure_is_from": "the Materials Project"}], "energy_above_that_mixture_meV_per_atom": 78}, "notes_on_the_results": {"notes": ["Through its 4 S, Ca1 shares edges with 4 Ca, and corners with 12 Ca (Ca–S–Ca 93 to 178°). Through its 2 S, Ca2 shares corners with 10 Ca (Ca–S–Ca 85 to 169°). Through its 3 S, Ca3 shares edges with 3 Ca, and corners with 9 Ca (Ca–S–Ca 85 to 178°). That count leaves out Bi.", "Spin–orbit coupling changes the gap by at most a third, and on average narrows the direct gaps by under a third of the least one, so the bands are taken not to be inverted by it. Its band edges weren't searched for again with spin–orbit coupling, so its gap with that may be too wide."]}, "run_times": {"relaxation_and_ground_state": ["The learned potential PET-MAD, first guess at the structure, which DFT may not use (14 atoms): 14 s on 4 vCPUs (AMD EPYC).", "r²SCAN+rVV10 single point, 2 runs (14 atoms): 24 s (108 k-points, light settings) and 28 s (24 k-points, spin-polarised) on 4 vCPUs (Intel Xeon).", "r²SCAN+rVV10 single point, 13 runs: from 8 s (14 atoms, 108 k-points, spin-polarised, light settings) to 65 s (28 atoms, 120 k-points, spin-polarised) on 16 vCPUs (AMD EPYC), summing to 3.9 min.", "r²SCAN+rVV10 relaxation, 2 runs (14 atoms, 96 k-points, 5 steps): 10 s and 19 s (spin-polarised) on 16 vCPUs (AMD EPYC).", "r²SCAN+rVV10 single point with band energies, 4 runs (28 atoms, spin-polarised): from 21 s (20 k-points, bands at 12 k-points) to 94 s (120 k-points, bands at 67 k-points) on 16 vCPUs, summing to 4.1 min.", "r²SCAN+rVV10+SOC single point with band energies (28 atoms, 20 k-points, bands at 12 k-points): 54 s on 16 vCPUs (AMD EPYC).", "Together these used 2.6 vCPU-hours."]}}